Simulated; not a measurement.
{"formula": "HgZnSe2", "space_group": "I-42d", "property": "point defect", "of": {"defect": "Se on Hg's site"}, "method": {"name": "HSE06 supercell at one k-point, with the atoms held where r²SCAN+rVV10 left them after a search in PBEsol, and corrected for its size", "program": "VASP 6.6.1, with our DFT code for the band gap and the permittivities, and pydefect 0.10.1 for the correction"}, "notes": ["Only the nearest neighbours are listed, so longer bonds may be left out."], "caution": "Some of these results are doubtful; see the notes after them.", "values": {"host_band_gap_eV": 1.0, "stable_charges": [2, 1, 0], "further_charges_may_be_stable": true, "transition_levels": [{"charges": "+2/+1", "above_valence_band_eV": 0.06, "below_conduction_band_eV": 0.94}, {"charges": "+1/0", "above_valence_band_eV": 0.28, "below_conduction_band_eV": 0.72}]}, "structure": {"cell": {"a": 5.914, "c": 11.631}, "sites": [["Hg", "4a", 0, 0, 0], ["Zn", "4b", 0, 0, 0.5], ["Se", "8d", 0.2815, 0.25, 0.125]], "relaxed_in": "r²SCAN+rVV10", "starting_structure": "a calculated one from the Alexandria database"}, "ground_state": {"method": "r²SCAN+rVV10", "program": "our DFT code", "energy_above_hull_meV_per_atom": 17, "magnetic_order": "none"}, "notes_on_the_results": {"notes": ["Charges from +4 to 0 were calculated, in a supercell of 48 atoms whose images lie 11.0 Å apart. There, at one mean-value k-point, away from Γ, VASP relaxed 18 defect structures with PBEsol, and then, with r²SCAN+rVV10, the best at each charge that the defect held. A relaxation stops, often at its first step in the second functional, once it is predicted to gain under 4 meV more in the first or 8 meV in the second, and that gain is counted. One that runs out of steps may have up to 50 meV left. The size correction (after Kumagai and Oba) uses a static permittivity of 14.5 to 17.3 by axis, from our DFT code's perturbation theory with r²SCAN. That functional gives this crystal a direct gap of only 0.48 eV, so the permittivity is a rough one, from a coarse k-mesh that avoids the points of high symmetry.", "VASP then ran HSE06 on three of the defect's structures and on the perfect cell, with the atoms held. Those are the states that were stable in r²SCAN or might become so, and the hybrid hasn't tested any other charge. The valence-band top is the perfect cell's highest level, moved by r²SCAN's step from its k-point to the true top, and the gap of 1.0 eV is HSE06's by our DFT code. These values leave out spin–orbit coupling, which narrows the ground state's gap by 0.08 eV.", "As the Fermi level rises through the gap, the defect's charge goes from +2 to +1, then 0. (+2/+1) lies 0.06 eV above the valence-band top and 0.94 eV below the conduction-band bottom. (+1/0) lies 0.28 eV above the valence-band top and 0.72 eV below the conduction-band bottom. No negative state was found to be stable in the gap.", "Counting from the valence-band top, the study from r²SCAN+rVV10's energies, in the same gap, has (+2/+1) at 0.02 eV; (+1/0) at 0.29 eV.", "At a charge of +2, it has 4 Se at 2.55 to 2.68 Å, where Hg had 4 Se at 2.66 Å. At a charge of +1, with one unpaired electron and 80% of the atoms' spin on two Se, it has 3 Se at 2.49 to 2.65 Å, where Hg had 4 Se at 2.66 Å (of which 1 Se is now 3.09 Å away), and lies 0.5 Å off the site. At a charge of 0, it has 3 Se at 2.49 to 2.66 Å, where Hg had 4 Se at 2.66 Å (of which 1 Se is now 3.38 Å away), and lies 0.9 Å off the site.", "No run was made at a negative charge, since the search stops where PBEsol shows no level of the defect's own for more electrons, so such a state isn't ruled out. That near the valence-band top, and at so high a charge, (+2/+1) may not lie in the gap at all, given the error of the correction for the cell's size.", "The charge +1 is stable by only 0.11 eV, which is within this method's error, so it may not be stable at all.", "The remaining notes are on the crystal's structure and ground state.", "Only estimates put some other structures of this formula higher, so one may still be lower. They rest partly on a stored DFT result in our DFT code's r²SCAN, shifted by a fit to the scale of our DFT code's r²SCAN+rVV10, and partly on a structure that a learned potential relaxed, and DFT didn't.", "In r²SCAN+rVV10, a gap as narrow as this crystal's is often half the real one, or less."], "on_the_method": {"known_error": "This sort of defect wasn't checked systematically, but donors' levels deeper than 0.1 eV were 0.3 eV from measured ones on average, and anion vacancies' 0.5 eV."}}, "run_times": {"this_property": ["Our DFT code, r²SCAN single point, 2 runs (8 atoms): 8 s (75 k-points) and 15 s (200 k-points) on 4 vCPUs (AMD EPYC).", "Our DFT code, r²SCAN single point with band energies, 2 runs (8 atoms, 147 k-points): 8 s (bands at 3 k-points) and 23 s (bands at 70 k-points) on 4 vCPUs (AMD EPYC).", "Our DFT code, HSE06 single point (8 atoms, 75 k-points): 44 s on 16 vCPUs (Intel Xeon).", "Our DFT code, r²SCAN single point with band energies (8 atoms, 5×5×5 k-mesh, bands at 4 k-points): 14 s on 4 vCPUs (Intel Xeon).", "Our DFT code, r²SCAN DFPT permittivity and Born charges with their ground state (8 atoms, 75 k-points): 23 min on 4 vCPUs (Intel Xeon).", "Our DFT code, r²SCAN DFPT Γ-point phonons with their ground state (8 atoms, 75 k-points): 12 min on 16 vCPUs (Intel Xeon).", "pydefect, finite-size charge corrections, 17 runs: 2 to 3 s each on 4 vCPUs, summing to 37 s.", "Its runs, timed or not, include those on the perfect crystal, and the semilocal search for the defect's structures."]}}